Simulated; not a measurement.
{"material": "amorphous SiO₂/largely crystalline HfO₂ with an oxide layer of Gd", "family": "dipole layers between amorphous silica and largely crystalline hafnia", "design": {"dopant": "Gd", "codopant": null, "share": 50}, "added_cations_1e14_per_cm2": {"Gd": 7.26}, "method": "Learned potentials made this structure. NEP89 quenched the two films, and PET-MAD relaxed them, and then, with every mass set to 25 u, melted the middle of the stack at 5000 K, held it at 3200 K for 4.5 ps, cooled it to 1400 K in 9 ps and then to 100 K, and relaxed it. r²SCAN in VASP at 420 eV (PAW, Γ point, dipole correction) then relaxed it for up to 12 steps, towards 0.12 eV/Å. Atoms tagged 0 stayed where the potentials put them, and those tagged 2 moved as one body. A threshold shift is the vacuum step of a blank, which is the same stack with a layer of HfO₂, less this stack's. The learned potential is poor for open 4f shells, so it melted Y in place of Gd, and only the DFT relaxation tells the two apart. There Gd is trivalent, with its 4f electrons held in the core, so their levels are left out of the gap. Our DFT code has no PAW file of Eu, Gd or Yb with 4f in the core, so VASP calculated these cells. The undoped ones are our DFT code's.", "check_against_measurements": "This method missed its check: for six elements, differences between mean shifts were 0.32 V off, where 0.25 was allowed and predicting no change gives 0.44. That supports a large change's direction, and not its size. The other quantities are unchecked. Measured with Gd alone, in other stacks: about −0.35 V from a cap of unknown dose, though +0.11 V without the gate's silicon overlayer (Caraveo-Frescas et al., Applied Physics Letters, 2012).", "limits": "There is no silicon channel, gate metal or fixed charge, and the layer was put at the interface by hand. The potentials have no explicit long-range electrostatics. PET-MAD's energies favour large dipoles more than r²SCAN's do, so it probably exaggerates differences between layers. The slab's free faces can set its gap. The melt's height is fixed by an assumed volume for each oxide, which the added thickness mostly repeats.", "note": "This is one small glass. Its step scatters from glass to glass by 0.6 to 1.2 V, depending on the layer, so only the mean of many is a prediction. A state's shares are of its weight inside VASP's PAW spheres, and another division would give other shares.", "zero_of_the_shifts": "The blank only adds HfO₂ to HfO₂, which should shift nothing, yet its vacuum step lies 0.26 ± 0.05 V from that of the stack with no layer, for an unknown cause. So the zero of these shifts is unsure by about that much, and those from the blank were mostly more negative than the measured ones.", "threshold_shift_of_all_cells_V": {"mean": -0.396, "standard_error": 0.07, "cells": 127, "mean_from_the_stack_with_no_layer": -0.132}, "r2SCAN": {"vacuum_step_hafnia_less_silica_eV": -1.267, "slab_gap_eV": 4.495, "highest_filled_state_shares": {"Si": 0.01, "O": 0.95, "Hf": 0.03, "Gd": 0.02}, "lowest_empty_state_shares": {"Si": 0.0, "O": 0.14, "Hf": 0.85, "Gd": 0.01}, "threshold_shift_V": -0.349, "largest_force_left_eV_per_angstrom": 0.145, "dopants": {"Gd": {"effective_coordination_number": 5.57, "oxygen_bond_angstrom": 2.31, "share_of_its_oxygens_on_Si": 0.54, "share_of_its_oxygens_on_Hf": 0.54}}, "Si_O_Si_bridges": 40, "oxygens_on_one_Si": 16, "O_O_bonds": 0}, "structure_from_the_learned_potentials": {"cell_angstrom": [10.5, 10.5, 29.0], "elements": "Si O Si O O O O O O Si O O O O Si Si O Si O Si O O O O Si O Si Si O O Si O O Si Si Si O O O Si O Si O O O Si Si Si Si O O O O O O O O O O O Si Si O O Si O O Si O O O O Hf O O O O O O O O O O O Hf Hf Hf O Hf O O O O O Hf Hf O O Hf O Hf O O O Hf O O O O Hf Hf O O Hf O O O O Hf Hf O O Hf Hf O O Hf O O Hf O O O Hf Hf O O O Hf O Hf O Hf O O O Gd O Gd O O O Gd Gd O O O Gd O Gd O Gd O Gd", "tags": "11101010110010101110000110000110000010011010110111100110111000100001110011112122211211121222111221212222121122212221211121121112211112211221222211111111111111111111", "positions_angstrom": [[3.335, 2.664, 11.42], [0.098, 0.882, 10.314], [10.42, 0.09, 14.36], [9.895, 1.526, 6.179], [0.699, 0.617, 12.938], [2.95, 8.216, 5.457], [3.631, 1.398, 12.33], [3.954, 6.67, 8.882], [2.57, 6.126, 17.977], [10.12, 1.275, 11.812], [7.539, 0.433, 5.411], [5.524, 9.154, 5.382], [1.153, 9.963, 15.25], [8.316, 4.594, 7.823], [6.747, 9.095, 10.919], [4.426, 3.384, 8.705], [2.18, 5.557, 14.249], [7.236, 4.469, 8.998], [2.006, 2.546, 10.452], [0.412, 2.685, 6.722], [1.203, 8.597, 7.368], [1.874, 0.763, 8.347], [1.94, 2.366, 6.306], [7.084, 5.876, 9.763], [7.673, 6.349, 11.186], [10.326, 4.081, 6.157], [7.068, 9.426, 5.852], [8.041, 10.284, 8.452], [0.317, 2.795, 8.351], [7.448, 10.085, 15.962], [9.783, 5.455, 15.598], [9.375, 7.399, 7.403], [2.1, 6.208, 6.952], [9.219, 7.242, 5.785], [4.06, 9.236, 6.112], [2.875, 1.327, 7.157], [8.321, 5.017, 16.282], [3.12, 4.274, 8.377], [8.546, 5.795, 5.46], [8.522, 3.645, 11.533], [3.558, 3.267, 15.013], [1.636, 7.568, 6.179], [5.405, 8.567, 10.099], [5.764, 4.244, 8.352], [7.806, 3.385, 10.096], [3.441, 4.542, 14.006], [8.265, 1.59, 6.288], [4.129, 8.247, 9.16], [1.443, 7.536, 10.394], [2.97, 3.97, 12.451], [7.459, 10.199, 9.95], [0.289, 7.352, 5.252], [3.415, 0.221, 6.113], [6.681, 6.113, 12.421], [2.742, 8.514, 10.047], [9.588, 9.929, 8.116], [7.597, 3.286, 12.776], [4.485, 3.05, 10.314], [10.049, 2.988, 11.768], [7.849, 1.303, 7.866], [10.303, 8.498, 8.166], [2.657, 5.803, 8.426], [1.589, 6.061, 9.62], [7.112, 9.356, 7.484], [8.732, 4.411, 6.279], [4.313, 8.902, 7.663], [8.168, 8.371, 5.251], [1.074, 1.759, 9.37], [8.97, 5.293, 11.456], [0.109, 8.164, 9.712], [4.19, 2.051, 7.802], [7.878, 3.098, 5.786], [5.787, 2.129, 19.554], [9.617, 1.346, 14.916], [0.786, 6.137, 20.069], [10.15, 7.082, 15.538], [0.668, 4.428, 23.748], [4.114, 8.566, 19.606], [4.169, 4.429, 23.748], [0.668, 9.678, 23.749], [9.42, 2.019, 21.739], [4.14, 6.138, 20.125], [9.594, 5.01, 14.058], [7.669, 9.676, 23.748], [7.862, 4.995, 18.362], [4.06, 4.787, 18.651], [5.917, 7.493, 19.537], [4.17, 9.677, 23.748], [2.391, 7.57, 19.499], [5.92, 9.994, 21.929], [5.917, 2.021, 21.739], [9.42, 9.994, 21.928], [2.21, 3.657, 18.597], [5.117, 3.335, 17.727], [0.738, 5.0, 18.33], [2.418, 8.527, 23.319], [4.166, 7.237, 23.686], [9.328, 9.401, 14.116], [9.42, 3.277, 23.321], [6.247, 9.409, 12.432], [4.17, 5.862, 22.218], [7.671, 4.428, 23.749], [7.672, 7.236, 23.689], [4.17, 1.987, 23.695], [9.406, 7.654, 19.617], [2.419, 4.746, 21.93], [6.02, 8.664, 17.867], [9.22, 0.873, 18.048], [9.42, 4.741, 21.926], [5.92, 3.277, 23.322], [9.42, 8.526, 23.32], [7.685, 8.696, 19.734], [0.669, 7.235, 23.693], [4.171, 0.615, 22.223], [2.413, 7.273, 21.735], [2.296, 8.609, 17.495], [0.67, 1.986, 23.694], [6.499, 2.663, 15.09], [7.53, 10.093, 18.098], [9.21, 2.046, 19.619], [2.421, 2.025, 21.74], [7.074, 7.197, 14.926], [8.471, 8.394, 15.612], [2.419, 3.279, 23.323], [4.826, 5.374, 14.098], [5.939, 5.824, 18.251], [2.549, 1.98, 19.642], [5.92, 4.745, 21.93], [5.92, 7.27, 21.737], [4.917, 2.23, 16.078], [3.474, 8.408, 14.277], [4.218, 3.363, 20.073], [5.894, 0.941, 17.858], [7.67, 0.612, 22.221], [0.669, 5.864, 22.219], [4.231, 0.426, 15.622], [7.735, 6.148, 20.068], [7.669, 1.986, 23.691], [0.671, 0.614, 22.222], [9.495, 6.253, 18.206], [7.672, 5.861, 22.219], [9.422, 7.27, 21.737], [5.919, 8.527, 23.318], [2.42, 9.998, 21.931], [2.477, 0.891, 17.978], [7.424, 3.324, 19.381], [0.706, 5.156, 12.542], [0.554, 4.852, 16.365], [5.446, 7.603, 13.582], [0.648, 8.725, 19.579], [9.152, 8.791, 17.569], [4.198, 0.791, 20.041], [7.092, 4.778, 14.285], [0.639, 10.196, 17.864], [8.677, 0.799, 12.184], [1.199, 7.144, 11.92], [7.912, 7.93, 11.013], [3.0, 0.021, 13.903], [0.637, 1.182, 19.993], [4.155, 9.913, 17.804], [7.52, 0.845, 20.036], [1.936, 7.494, 15.568], [9.764, 3.742, 18.771], [7.664, 1.006, 14.069]]}, "structure_after_r2SCAN": {"cell_angstrom": [10.5, 10.5, 29.0], "elements": "Si O Si O O O O O O Si O O O O Si Si O Si O Si O O O O Si O Si Si O O Si O O Si Si Si O O O Si O Si O O O Si Si Si Si O O O O O O O O O O O Si Si O O Si O O Si O O O O Hf O O O O O O O O O O O Hf Hf Hf O Hf O O O O O Hf Hf O O Hf O Hf O O O Hf O O O O Hf Hf O O Hf O O O O Hf Hf O O Hf Hf O O Hf O O Hf O O O Hf Hf O O O Hf O Hf O Hf O O O Gd O Gd O O O Gd Gd O O O Gd O Gd O Gd O Gd", "tags": "11101010110010101110000110000110000010011010110111100110111000100001110011112122211211121222111221212222121122212221211121121112211112211221222211111111111111111111", "positions_angstrom": [[3.285, 2.724, 11.401], [0.035, 0.908, 10.261], [10.141, 0.316, 14.259], [9.895, 1.526, 6.179], [0.504, 0.782, 12.874], [2.95, 8.216, 5.457], [3.593, 1.473, 12.33], [3.954, 6.67, 8.882], [2.262, 6.442, 17.705], [9.983, 1.391, 11.698], [7.539, 0.433, 5.411], [5.524, 9.154, 5.382], [0.835, 10.227, 15.216], [8.316, 4.594, 7.823], [6.702, 9.187, 10.924], [4.426, 3.384, 8.705], [1.992, 5.65, 14.146], [7.212, 4.543, 8.963], [1.971, 2.547, 10.441], [0.412, 2.685, 6.722], [1.203, 8.597, 7.368], [1.874, 0.763, 8.347], [1.94, 2.366, 6.306], [7.059, 5.997, 9.643], [7.544, 6.436, 11.114], [10.326, 4.081, 6.157], [7.068, 9.426, 5.852], [8.041, 10.284, 8.452], [0.317, 2.795, 8.351], [7.146, 10.303, 15.778], [9.516, 5.702, 15.428], [9.375, 7.399, 7.403], [2.1, 6.208, 6.952], [9.219, 7.242, 5.785], [4.06, 9.236, 6.112], [2.875, 1.327, 7.157], [8.077, 5.232, 16.13], [3.12, 4.274, 8.377], [8.546, 5.795, 5.46], [8.42, 3.728, 11.48], [3.301, 3.405, 14.947], [1.636, 7.568, 6.179], [5.361, 8.592, 10.137], [5.764, 4.244, 8.352], [7.709, 3.45, 10.06], [3.254, 4.65, 13.922], [8.265, 1.59, 6.288], [4.125, 8.251, 9.151], [1.434, 7.574, 10.371], [2.88, 4.05, 12.37], [7.409, 10.24, 9.92], [0.289, 7.352, 5.252], [3.415, 0.221, 6.113], [6.462, 6.186, 12.267], [2.725, 8.542, 10.002], [9.588, 9.929, 8.116], [7.476, 3.366, 12.701], [4.459, 3.084, 10.317], [9.955, 3.094, 11.66], [7.849, 1.303, 7.866], [10.303, 8.498, 8.166], [2.657, 5.803, 8.426], [1.584, 6.087, 9.618], [7.112, 9.356, 7.484], [8.732, 4.411, 6.279], [4.313, 8.902, 7.663], [8.168, 8.371, 5.251], [1.062, 1.757, 9.356], [8.827, 5.38, 11.393], [0.082, 8.174, 9.71], [4.19, 2.051, 7.802], [7.878, 3.098, 5.786], [5.483, 2.47, 19.34], [9.305, 1.566, 14.757], [0.483, 6.476, 19.839], [9.843, 7.328, 15.357], [0.336, 4.794, 23.497], [3.808, 8.852, 19.455], [3.838, 4.795, 23.497], [0.337, 10.044, 23.498], [9.089, 2.385, 21.488], [3.804, 6.44, 19.878], [9.386, 5.187, 13.914], [7.338, 10.042, 23.497], [7.549, 5.308, 18.172], [3.754, 5.092, 18.417], [5.606, 7.8, 19.319], [3.839, 10.043, 23.497], [2.071, 7.896, 19.281], [5.588, 10.36, 21.678], [5.586, 2.387, 21.488], [9.089, 10.36, 21.677], [1.892, 4.018, 18.441], [4.85, 3.653, 17.524], [0.41, 5.31, 18.157], [2.087, 8.893, 23.068], [3.834, 7.603, 23.435], [9.075, 9.613, 13.97], [9.089, 3.643, 23.07], [6.183, 9.59, 12.407], [3.838, 6.228, 21.967], [7.34, 4.794, 23.498], [7.34, 7.602, 23.438], [3.839, 2.353, 23.444], [9.088, 7.998, 19.378], [2.088, 5.112, 21.679], [5.711, 8.963, 17.678], [8.866, 1.181, 17.832], [9.089, 5.107, 21.675], [5.588, 3.643, 23.071], [9.089, 8.892, 23.068], [7.368, 9.028, 19.522], [0.338, 7.601, 23.441], [3.839, 0.981, 21.972], [2.082, 7.639, 21.484], [1.997, 8.914, 17.39], [0.339, 2.352, 23.443], [6.21, 2.818, 14.902], [7.228, 10.386, 17.88], [8.882, 2.363, 19.386], [2.09, 2.39, 21.489], [6.818, 7.4, 14.78], [8.187, 8.628, 15.443], [2.088, 3.645, 23.072], [4.624, 5.504, 14.024], [5.636, 6.134, 18.037], [2.229, 2.323, 19.408], [5.589, 5.111, 21.679], [5.589, 7.636, 21.486], [4.699, 2.403, 15.97], [3.215, 8.512, 14.243], [3.914, 3.693, 19.835], [5.621, 1.257, 17.662], [7.339, 0.978, 21.97], [0.338, 6.23, 21.968], [4.013, 0.608, 15.502], [7.413, 6.486, 19.84], [7.338, 2.352, 23.44], [0.34, 0.98, 21.971], [9.179, 6.56, 18.001], [7.34, 6.227, 21.968], [9.091, 7.636, 21.486], [5.588, 8.893, 23.067], [2.089, 10.364, 21.68], [2.18, 1.283, 17.734], [7.123, 3.641, 19.17], [0.576, 5.237, 12.435], [0.322, 5.178, 16.199], [5.168, 7.72, 13.438], [0.317, 9.048, 19.364], [8.837, 9.067, 17.383], [3.88, 1.132, 19.8], [6.864, 4.888, 14.164], [0.332, 10.544, 17.61], [8.512, 0.965, 11.996], [1.203, 7.236, 11.904], [7.849, 8.012, 11.048], [2.736, 0.134, 13.854], [0.316, 1.527, 19.752], [3.836, 10.224, 17.683], [7.197, 1.184, 19.823], [1.68, 7.554, 15.554], [9.454, 4.062, 18.572], [7.33, 1.137, 13.819]]}, "run_times": ["melt and quench of 2 cells with the learned potential PET-MAD, 64 runs (164 atoms): 2,354 to 4,982 s each on 4 vCPUs (AMD EPYC, Intel Xeon).", "r²SCAN relaxation in VASP, 128 runs (164 atoms): 1,077 to 14,718 s each on 16 vCPUs (AMD EPYC, Intel Xeon).", "HSE06 single point in VASP, 4 runs (164 atoms): 1,086 to 1,858 s each on 16 vCPUs (AMD EPYC)."]}